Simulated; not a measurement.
{"material": "A free film of antipolar orthorhombic (Pbca) HfO2 with (001) faces, 6 layers of cations thick, at its crystal's own lattice, bare, doped with 1 × (2 Gd for Hf and 1 O vacancy) in the cell", "series": ["A free film of HfO2, 6 layers of cations thick, with 4 in each, at its crystal's own lattice, doped with 1 × (2 Gd for Hf and 1 O vacancy) in the cell. What changes is the phase and its face.", "A free film of antipolar orthorhombic (Pbca) HfO2 with (001) faces, 6 layers of cations thick, at its crystal's own lattice, bare, doped with 1 × (a dopant's neutral group) in the cell. What changes is the dopant.", "A free film of a compound in the phase antipolar orthorhombic (Pbca) with (001) faces, 6 layers of cations thick, at its crystal's own lattice, bare, doped with 1 × (2 Gd for the host's cation and 1 O vacancy) in the cell. What changes is the compound."], "method": "Plane-wave PAW DFT in VASP 6.6.1, with static nuclei and a 600 eV cutoff, on a neutral periodic film of Hf22Gd2O47 with 14 Å of vacuum and a dipole correction. It was cut from the crystal's r²SCAN+rVV10 structure (indexed on a cell of 9.976, 5.215 and 5.042 Å at 90.0°, 90.0° and 90.0°), with a face of 5.215 × 9.976 Å at 90.0°. The 4f shell of Gd is held in the core. Energies are on a 2×1 k-mesh that is shifted off Γ. Levels are on a 2×2 one with Γ, which can miss a band's edge, and so are HSE06's energies, as differences from r²SCAN+rVV10's. One-shot HSE06 is HSE06's energy and levels on r²SCAN+rVV10's orbitals, without self-consistency. There is no vibrational energy, substrate or electrode. The cell has 24 cation sites, 4 in each layer, so the dopants aren't dilute. At each depth the learned potential PET-MAD, with an electrostatic term of ours, searched their sites and surroundings, from the undoped film's r²SCAN+rVV10 structure. Both faces are grooved, as each outer plane has only half of its cations, in ridges. The layers here are equal groups of cations in order of height, so the top one is the ridge and half of the plane under it, and the second has the rest of that plane and half of the next. The middle has that one's other half, so a dopant there can lie as near a face as one in the second layer. Depths count from halfway up the ridge. The dopants stay in the named layers of cations, or for an anion beside them, and anything that only balances their charge may lie about a layer further. The middle is only 2 layers under a face's, so it isn't the bulk. It is both central layers, which dopants may share, so the sign of the vacuum's step there can depend on which the search took. r²SCAN+rVV10 relaxed the lowest few, with every atom free and steps from PET-MAD, and the other functionals' values are single points on the lowest that keeps the phase, or failing that the lowest. For the solution energy the undoped film takes up 2 cations of bixbyite Gd2O3 and gives off 2 cations of monoclinic HfO2. By our own mark, a doped film keeps its phase if the bonds of the half of its cations that lie furthest from the dopants are, as vectors, within 0.16 Å of the undoped film's on average.", "known_errors": ["r²SCAN+rVV10's segregation energies, against 4 estimated from annealed surfaces (Y in ZrO2 and Al2O3, Ca in MgO and Mg in Al2O3): 143% off on average (our mark is 50%), and 3 are too large in size; 4 of 4 have the right sign. This missed our marks. Their trends across dopants, and the solution energies, are unchecked.", "The crystals' ionisation energies in HSE06, one-shot or self-consistent, against 9 from photoemission on oxides and GaN: 7% off on average (our mark is 10%), and 3 are too large in size; the changes between them are 71% off (mark 50%), and 24 of 27 go the right way. This missed our marks.", "A search with twice the effort, from another seed, found a lower form, by over 0.05 eV a cell, in 3 of 35 of the dopants' depths that keep their phase. The largest gain was 1.05 eV a cell, or 70% of their mean solution energy.", "In PBEsol, Quantum ESPRESSO's energies for each area differ from VASP's by 1.1% on average, in 82 of our bare films.", "On average over the 348 of our bare HfO2 films that had both, one-shot HSE06 differs from self-consistent HSE06 by 0.3% in the energy for each area, +0.05 eV (+0.6%) in the ionisation energy and +0.13 eV (+2.5%) in the gap.", "Another code, our DFT code, with its own PAW files, puts the polar, antipolar and tetragonal crystals' r²SCAN+rVV10 energies over the monoclinic's within 2.1 meV per cation of VASP's, and within 3.5%.", "A dopant's own empty level may be further off. One-shot gaps are wider than self-consistent ones by 10% in TiO2, 32% in CeO2, and within 5% of them in our other compounds that had both.", "A doped film often has several nearly tied forms, and which is lowest can change the vacuum's step by 1 eV, or as much as its whole size."], "doubts": ["Some of these results are doubtful; see the notes after them."], "thickness_at_the_crystal's_density_nm": 1.51, "segregation_energy_eV_per_Gd": {"about": "The film's energy with the dopants there, over that with them in its middle.", "in the top layer": {"r²SCAN+rVV10": -0.755, "r²SCAN": -0.694, "PBEsol": -0.623, "LDA": -0.651, "one-shot HSE06": -0.636, "methods_agree_on_the_sign": "yes"}, "in the second layer": {"r²SCAN+rVV10": -0.363, "r²SCAN": -0.373, "PBEsol": -0.325, "LDA": -0.291, "one-shot HSE06": -0.402, "methods_agree_on_the_sign": "yes"}}, "about_the_edges": "Against the vacuum beside each face. The film's own edges are its last filled and first empty levels, wherever in the film they lie.", "the_undoped_film's_own_edges_eV": {"r²SCAN+rVV10": {"top": {"ionisation_energy": 7.08, "electron_affinity": 3.06}, "bottom": {"ionisation_energy": 7.08, "electron_affinity": 3.06}, "gap": 4.03}, "one-shot HSE06": {"top": {"ionisation_energy": 7.84, "electron_affinity": 2.62}, "bottom": {"ionisation_energy": 7.84, "electron_affinity": 2.62}, "gap": 5.22}}, "about_the_sites": "Coordinations are Hoppe's effective ones, with their weighted bond lengths, and charges are Bader's. A vacancy's place is the undoped film's O site that is left over when the others are paired with the doped film's anions. Those often move so that two or more sites share the vacancy, and another of them, a few Å away, could then as well have been given.", "with_the_dopants": {"in the top layer": {"search": "PET-MAD relaxed 808 starts, of which 0 left the phase, and r²SCAN+rVV10 relaxed 3. Of PET-MAD's starts, 2 came from the forms that like dopants or hosts take. The others ended +0.06 and +0.08 eV from this one.", "r²SCAN+rVV10_change_in_the_bonds_far_from_them_A": 0.01, "that_change_in_each_layer_from_the_top_A": [0.48, 0.13, 0.05, 0.02, 0.01, 0.01], "solution_energy_eV_per_Gd": {"r²SCAN+rVV10": -0.344, "r²SCAN": -0.287, "PBEsol": -0.302, "LDA": -0.432, "one-shot HSE06": -0.299, "methods_agree_on_the_sign": "yes"}, "change_from_the_undoped_film_in_the_top's_vacuum_over_the_bottom's_eV": {"r²SCAN+rVV10": -1.78, "r²SCAN": -1.78, "PBEsol": -1.66, "LDA": -1.66}, "the_film's_own_edges_eV": {"r²SCAN+rVV10": {"top": {"ionisation_energy": 5.3, "electron_affinity": 1.75}, "bottom": {"ionisation_energy": 7.08, "electron_affinity": 3.53}, "gap": 3.55}, "one-shot HSE06": {"top": {"ionisation_energy": 6.06, "electron_affinity": 1.62}, "bottom": {"ionisation_energy": 7.84, "electron_affinity": 3.4}, "gap": 4.44}}, "r²SCAN+rVV10_sites": [{"what": "Gd", "depth_under_the_top_layer_A": 0.92, "coordination": 5.9, "bond_A": 2.258, "bader_charge_e": 2.11}, {"what": "Gd", "depth_under_the_top_layer_A": -1.24, "distances_to_those_before_A": [5.92], "coordination": 4.8, "bond_A": 2.238, "bader_charge_e": 2.07}, {"what": "O vacancy", "depth_under_the_top_layer_A": -2.01, "distances_to_those_before_A": [5.19, 2.19]}]}, "in the second layer": {"search": "PET-MAD relaxed 886 starts, of which 0 left the phase, and r²SCAN+rVV10 relaxed 5. Of PET-MAD's starts, 4 came from the forms that like dopants or hosts take. The others ended +0.05, +0.05, +0.06 and +0.14 eV from this one.", "r²SCAN+rVV10_change_in_the_bonds_far_from_them_A": 0.03, "that_change_in_each_layer_from_the_top_A": [0.66, 0.55, 0.22, 0.04, 0.03, 0.02], "solution_energy_eV_per_Gd": {"r²SCAN+rVV10": 0.049, "r²SCAN": 0.035, "PBEsol": -0.004, "LDA": -0.072, "one-shot HSE06": -0.066, "methods_agree_on_the_sign": "no"}, "change_from_the_undoped_film_in_the_top's_vacuum_over_the_bottom's_eV": {"r²SCAN+rVV10": 0.02, "r²SCAN": 0.02, "PBEsol": 0.03, "LDA": 0.02}, "the_film's_own_edges_eV": {"r²SCAN+rVV10": {"top": {"ionisation_energy": 7.04, "electron_affinity": 3.48}, "bottom": {"ionisation_energy": 7.03, "electron_affinity": 3.47}, "gap": 3.56}, "one-shot HSE06": {"top": {"ionisation_energy": 7.81, "electron_affinity": 3.06}, "bottom": {"ionisation_energy": 7.8, "electron_affinity": 3.05}, "gap": 4.75}}, "r²SCAN+rVV10_sites": [{"what": "Gd", "depth_under_the_top_layer_A": 3.52, "coordination": 7.0, "bond_A": 2.327, "bader_charge_e": 2.12}, {"what": "Gd", "depth_under_the_top_layer_A": 1.19, "distances_to_those_before_A": [5.82], "coordination": 6.6, "bond_A": 2.275, "bader_charge_e": 2.07}, {"what": "O vacancy", "depth_under_the_top_layer_A": -0.05, "distances_to_those_before_A": [3.99, 4.34]}]}, "in the middle": {"search": "PET-MAD relaxed 804 starts, of which 44 left the phase, and r²SCAN+rVV10 relaxed 3. Of PET-MAD's starts, 5 came from the forms that like dopants or hosts take. The others ended +0.00 and +0.00 eV from this one.", "r²SCAN+rVV10_change_in_the_bonds_far_from_them_A": 0.16, "that_change_in_each_layer_from_the_top_A": [0.03, 0.1, 0.23, 0.37, 0.31, 0.34], "solution_energy_eV_per_Gd": {"r²SCAN+rVV10": 0.412, "r²SCAN": 0.408, "PBEsol": 0.322, "LDA": 0.218, "one-shot HSE06": 0.336, "methods_agree_on_the_sign": "yes"}, "change_from_the_undoped_film_in_the_top's_vacuum_over_the_bottom's_eV": {"r²SCAN+rVV10": 1.14, "r²SCAN": 1.14, "PBEsol": 1.05, "LDA": 1.04}, "the_film's_own_edges_eV": {"r²SCAN+rVV10": {"top": {"ionisation_energy": 7.08, "electron_affinity": 3.36}, "bottom": {"ionisation_energy": 5.93, "electron_affinity": 2.21}, "gap": 3.71}, "one-shot HSE06": {"top": {"ionisation_energy": 7.83, "electron_affinity": 2.99}, "bottom": {"ionisation_energy": 6.68, "electron_affinity": 1.84}, "gap": 4.84}}, "r²SCAN+rVV10_sites": [{"what": "Gd", "depth_under_the_top_layer_A": 8.94, "coordination": 6.5, "bond_A": 2.287, "bader_charge_e": 2.12}, {"what": "Gd", "depth_under_the_top_layer_A": 5.93, "distances_to_those_before_A": [4.01], "coordination": 7.3, "bond_A": 2.307, "bader_charge_e": 2.11}, {"what": "O vacancy", "depth_under_the_top_layer_A": 9.27, "distances_to_those_before_A": [2.14, 4.22]}]}}, "r²SCAN+rVV10_structure_with_the_dopants_in_the_top_layer": {"cell_A": [[5.215, 0.0, 0.0], [0.0, 9.976, 0.0], [0.0, 0.0, 30.6]], "fractional_positions": {"O": "0.1440 0.7672 0.7708; 0.7346 0.5171 0.7089; 0.2477 0.5122 0.7054; 0.2196 0.0221 0.7018; 0.7162 0.0296 0.6993; 0.7355 0.7689 0.6912; 0.2334 0.7611 0.6825; 0.5994 0.2937 0.6423; 0.1163 0.1917 0.6372; 0.7788 0.5266 0.6207; 0.2637 0.4838 0.6202; 0.2759 0.9686 0.6169; 0.7453 0.0244 0.6150; 0.8866 0.7907 0.6014; 0.3957 0.7091 0.5982; 0.8875 0.2923 0.5580; 0.3946 0.2103 0.5574; 0.7542 0.5251 0.5378; 0.2757 0.4768 0.5371; 0.2598 0.9768 0.5351; 0.7806 0.0216 0.5342; 0.1442 0.7115 0.5160; 0.6463 0.7887 0.5140; 0.1399 0.2104 0.4759; 0.6422 0.2917 0.4753; 0.7793 0.5252 0.4549; 0.2557 0.4775 0.4541; 0.2794 0.9779 0.4535; 0.7557 0.0236 0.4526; 0.3897 0.7103 0.4325; 0.8912 0.7915 0.4314; 0.3959 0.2067 0.3931; 0.8955 0.2961 0.3927; 0.7505 0.5270 0.3728; 0.2509 0.9757 0.3721; 0.2774 0.4779 0.3716; 0.7781 0.0243 0.3708; 0.1265 0.7092 0.3478; 0.6259 0.7928 0.3474; 0.2049 0.2454 0.3096; 0.7053 0.2563 0.3095; 0.7225 0.5145 0.2899; 0.2222 0.9873 0.2893; 0.2428 0.4986 0.2869; 0.7427 0.0032 0.2863; 0.3072 0.2060 0.2293; 0.8071 0.2969 0.2292", "Gd": "0.4502 0.8837 0.7355; 0.9816 0.3786 0.6650", "Hf": "0.0082 0.6527 0.7248; 0.4952 0.6043 0.6620; 0.9704 0.9198 0.6607; 0.4686 0.1110 0.6550; 0.5480 0.3872 0.5797; 0.0532 0.6197 0.5785; 0.0529 0.1170 0.5754; 0.5524 0.8777 0.5749; 0.9805 0.3876 0.4967; 0.4844 0.1146 0.4952; 0.4806 0.6130 0.4948; 0.9855 0.8854 0.4930; 0.5533 0.3795 0.4139; 0.0525 0.1230 0.4135; 0.0510 0.6161 0.4122; 0.5500 0.8843 0.4115; 0.4750 0.6103 0.3307; 0.9757 0.8915 0.3303; 0.9775 0.4110 0.3280; 0.4780 0.0905 0.3275; 0.4910 0.3485 0.2606; 0.9906 0.1540 0.2605"}}, "notes_on_the_results": {"doubts": ["With the dopants in the second layer, the O vacancy has ended at or partly at the top face, so the values there include its own segregation.", "With the dopants in the middle, the bonds of a face's layer change by 0.34 Å, though the film passes our mark, so the values that count from it include that rearrangement."]}, "run_times": ["a crystal's r²SCAN+rVV10 relaxation in VASP, with steps from PET-MAD, 2 runs (12 to 24 atoms): 473 to 482 s each on 16 vCPUs (AMD EPYC).", "a search of the faces with the learned potential PET-MAD, 2 runs (72 atoms): 271 to 755 s each on 16 vCPUs (AMD EPYC, Intel Xeon).", "a film's r²SCAN+rVV10 relaxation in VASP, with steps from PET-MAD, 15 runs (71 to 72 atoms): 690 to 1,643 s each on 16 vCPUs (AMD EPYC, Intel Xeon).", "a search of the dopants' sites with the learned potential PET-MAD, 12 runs (71 atoms): 299 to 506 s each on 32 vCPUs (AMD EPYC, Intel Xeon).", "a search of the dopants' sites with the learned potential PET-MAD, 5 runs (71 atoms): 24 to 164 s each on 8 vCPUs (AMD EPYC, Intel Xeon).", "a film's single points in VASP, in r²SCAN+rVV10, r²SCAN, PBEsol and the LDA, with Bader's charges by critic2, 4 runs (71 to 72 atoms): 1,387 to 1,913 s each on 16 vCPUs (AMD EPYC, Intel Xeon).", "a film's one-shot HSE06 single point in VASP, after one in r²SCAN+rVV10, 4 runs (71 to 72 atoms): 1,037 to 1,151 s each on 32 vCPUs (AMD EPYC, Intel Xeon).", "a crystal's single points in VASP, in r²SCAN+rVV10, r²SCAN, PBEsol and the LDA, with Bader's charges by critic2 (24 atoms): 298 s on 8 vCPUs (AMD EPYC).", "a crystal's one-shot HSE06 single point in VASP, after one in r²SCAN+rVV10, 2 runs (24 to 40 atoms): 265 to 790 s each on 16 vCPUs (AMD EPYC, Intel Xeon).", "a crystal's r²SCAN+rVV10 relaxation in VASP, with steps from PET-MAD (40 atoms): 1,020 s on 32 vCPUs (Intel Xeon).", "a crystal's single points in VASP, in r²SCAN+rVV10, r²SCAN, PBEsol and the LDA, with Bader's charges by critic2 (40 atoms): 700 s on 32 vCPUs (AMD EPYC).", "a crystal's single points in VASP, in r²SCAN+rVV10, r²SCAN, PBEsol and the LDA, with Bader's charges by critic2 (12 atoms): 176 s on 16 vCPUs (AMD EPYC).", "a crystal's one-shot HSE06 single point in VASP, after one in r²SCAN+rVV10 (12 atoms): 135 s on 8 vCPUs (AMD EPYC)."]}